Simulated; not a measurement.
{"formula": "Y3Mg3CuAgZn", "space_group": "P-6", "property": "relaxed structure and formation energy", "method": {"name": "r²SCAN", "program": "dft", "known_error": "On alloys and other crystals with few anions or none in our tests, it missed measured formation enthalpies by 0.05 eV per atom and volumes by 1.5% on average. Its competing phases and elements may have used any of our builds. Put on one zero, their energies agreed within 0.13 meV per atom in nine of ten, but about one magnetic run in fifty ended in another state."}, "notes": ["A learned potential took the relaxation's first steps, and DFT finished it. No distortion of lower symmetry was looked for, except any that an order of spins or orbitals brings, so the crystal may be unstable against one.", "The hull is built from a list of measured and predicted phases of these elements, in the same method. Most of those were relaxed by a learned potential and then loosely by DFT, which in a few left the potential's cell as it was.", "In our tests the cohesive energies of 22 transition metals missed by 0.4 eV per atom on average, and a compound carries its elements' errors in proportion.", "The states at the Fermi level are averaged over about 0.1 eV.", "The formation energy is relative to hcp Y (ferromagnetic in r²SCAN, unlike the real metal; the moments lower that metal by about 40 meV per Y atom), hcp Mg, fcc Cu, fcc Ag and hcp Zn.", "Our list of phases has no other structure of this formula, so none was compared."], "structure": {"cell": {"a": 7.543, "c": 4.112}, "sites": [["Y", "3j", 0.4102, 0.004, 0], ["Mg", "3k", 0.2392, 0.2379, 0.5], ["Cu", "1a", 0, 0, 0], ["Ag", "1d", "1/3", "2/3", 0.5], ["Zn", "1f", "2/3", "1/3", 0.5]], "relaxed_in": "r²SCAN", "before_relaxation": {"source": "a calculated one from the Open Quantum Materials Database", "space_group": "P-6", "cell": {"a": 7.554, "c": 4.101}, "sites": [["Y", "3j", 0.4097, 0.0044, 0], ["Mg", "3k", 0.2405, 0.2388, 0.5], ["Cu", "1a", 0, 0, 0], ["Ag", "1d", "1/3", "2/3", 0.5], ["Zn", "1f", "2/3", "1/3", 0.5]]}}, "values": {"formation_energy_eV_per_atom": -0.27, "energy_above_hull_meV_per_atom": 1, "cohesive_energy_eV_per_atom": 3.13, "band_gap_eV": 0.0, "states_at_fermi_level_per_eV_per_atom": 0.82, "unenhanced_sommerfeld_coefficient_mJ_per_K2_per_mol_of_atoms": 1.94, "density_g_per_cm3": 4.72, "volume_Å3_per_atom": 22.51, "magnetic_order": "none", "dimensions_of_bonding": 3, "is_polar": false, "nearest_neighbours_Å": {"Mg–Cu": 2.73, "Mg–Zn": 2.93, "Mg–Ag": 2.94, "Y–Zn": 3.06}, "neighbours": {"Y": "2 Zn at 3.06 Å, 1 Cu at 3.08 Å, 2 Ag at 3.09 Å and 6 Mg (2 at 3.36, 2 at 3.37 and 2 at 3.40 Å)", "Mg": "2 Cu at 2.73 Å, 1 Zn at 2.93 Å, 1 Ag at 2.94 Å, 2 Mg at 3.12 Å and 6 Y (2 at 3.36, 2 at 3.37 and 2 at 3.40 Å)", "Cu": "6 Mg at 2.73 Å and 3 Y at 3.08 Å", "Ag": "3 Mg at 2.94 Å and 6 Y at 3.09 Å", "Zn": "3 Mg at 2.93 Å and 6 Y at 3.06 Å"}, "shortest_distances_of_other_pairs_Å": {"Y–Y": 3.91}, "lowest_mixture_of_other_formulas": [{"formula": "Y3Mg3AgZn2", "space_group": "P-62m", "share_of_atoms": 0.5, "formation_energy_eV_per_atom": -0.312, "structure_is_from": "OQMD"}, {"formula": "Y2MgCu2", "space_group": "P4/mbm", "share_of_atoms": 0.212, "formation_energy_eV_per_atom": -0.232, "structure_is_from": "the Materials Project"}, {"formula": "YMgAg", "space_group": "P-62m", "share_of_atoms": 0.167, "formation_energy_eV_per_atom": -0.284, "structure_is_from": "the Materials Project"}, {"formula": "Y5Mg13Cu5", "space_group": "Cmcm", "share_of_atoms": 0.122, "formation_energy_eV_per_atom": -0.157, "structure_is_from": "the Materials Project"}], "energy_above_that_mixture_meV_per_atom": 1}, "notes_on_the_results": {"notes": ["No lower state came from starting with parallel or opposed spins. The first, coarse run had moments, which died in the relaxation."]}, "run_times": {"relaxation_and_ground_state": ["The learned potential PET-MAD, first guess at the structure, which DFT may not use (9 atoms): 16 s on 4 vCPUs (AMD EPYC).", "r²SCAN single point, 8 runs (9 atoms): from 11 s (225 k-points, light settings) to 25 s (588 k-points) on 4 vCPUs (AMD EPYC), summing to 2.5 min.", "r²SCAN single point, 5 runs (spin-polarised, light settings): from 15 s (18 atoms, 5×5×5 k-mesh) to 57 s (18 atoms, 162 k-points) on 16 vCPUs (AMD EPYC), summing to 2.6 min.", "r²SCAN relaxation, 2 runs (9 atoms, 225 k-points, spin-polarised, 5 steps): 16 to 18 s each on 16 vCPUs (AMD EPYC).", "r²SCAN single point with band energies (9 atoms, 270 k-points, bands at 142 k-points): 15 s on 16 vCPUs (AMD EPYC).", "Together these used 66 vCPU-minutes."]}}